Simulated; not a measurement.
{"formula": "Tl3USn2Se6", "space_group": "C2/m", "property": "electric field gradients and quadrupole couplings", "method": {"name": "r²SCAN+rVV10", "program": "dft", "known_error": "In our tests on 74 crystals, none a known magnet or with a U, 83 quadrupole couplings lay typically 10% from the measured ones, but small ones can be far off, and in four salts with nearly degenerate d orbitals Fe's Mössbauer splittings were mostly 1.6 to 3 times too large."}, "notes": ["The gradients are for atoms at rest. Vzz is the tensor's principal value of largest size. A site's number counts its element's sites in the structure's order.", "Spin–orbit coupling is left out, which can move the gradients at and beside Tl, U and Sn. In our tests it moved some heavy elements' by next to nothing, and Bi's in Bi₂Se₃ by over half.", "We haven't compared a gradient at Tl1 and Tl2 with measurement, so the known error doesn't cover it.", "The gradients are those of the magnetic state, whose order, uneven filling of the orbitals or slight distortion can give a site a gradient or an asymmetry that the structure's symmetry forbids. Where it makes a site's atoms differ, the largest is given.", "The remaining notes are on the crystal's structure and ground state.", "A partly filled 5f shell has several states in r²SCAN, and a calculation can end in one that is up to 0.1 eV per atom above the lowest, with another gap and another ranking of the magnetic orders.", "The ground state's moments on uranium are the spins alone, without the orbital moments that spin–orbit coupling brings. The real moments on uranium, and their order, may be quite different, or they may vanish.", "r²SCAN puts the filled 5f levels of uranium too high and the empty ones too low, so the real gap may be much wider than r²SCAN's.", "r²SCAN+rVV10 can choose the wrong magnetic order, or give one to a crystal that really has none."], "caution": "Some of these results are doubtful; see the notes after them.", "structure": {"cell": {"a": 7.428, "b": 12.747, "c": 7.806, "beta": 108.03}, "sites": [["Tl", "2a", 0, 0, 0], ["Tl", "4g", 0, 0.3281, 0], ["U", "2d", 0, 0.5, 0.5], ["Sn", "4h", 0, 0.1663, 0.5], ["Se", "4i", 0.2625, 0, 0.7151], ["Se", "8j", 0.2232, 0.3441, 0.7053]], "relaxed_in": "r²SCAN+rVV10", "starting_structure": "a calculated one from the Alexandria database"}, "values": {"sites": {"Tl1": {"Vzz_1e21_V_per_m2": 9.45, "asymmetry": 0.86}, "Tl2": {"Vzz_1e21_V_per_m2": -6.3, "asymmetry": 0.11}, "U": {"Vzz_1e21_V_per_m2": null}, "Sn": {"Vzz_1e21_V_per_m2": 0.79, "asymmetry": 0.95}, "Se1": {"Vzz_1e21_V_per_m2": -7.61, "asymmetry": 0.24, "Vzz_axis": "towards a neighbouring U"}, "Se2": {"Vzz_1e21_V_per_m2": -8.26, "asymmetry": 0.07, "Vzz_axis": "towards a neighbouring U"}}}, "ground_state": {"method": "r²SCAN+rVV10", "program": "dft", "energy_above_hull_meV_per_atom": 0, "magnetic_order": "antiferromagnetic"}, "notes_on_the_results": {"notes": ["In 10²¹ V/m², Vzz comes out as +8.5 (asymmetry 0.49) at U. That isn't given as a value, since the f shell may be partly filled, and this calculation can't be relied on for which of its orbitals are filled.", "By Löwdin's projections, Se1's p orbital along the axis of Vzz holds 1.51 electrons, and the two across it 1.48 each on average; Se2's p orbital along the axis of Vzz holds 1.50 electrons, and the two across it 1.47 each on average. These counts move charge from anions to cations, so they compare only between sites with like neighbours, and to about 0.03 electron. In our tests an imbalance of under 0.2 electron followed the gradient poorly.", "Where the asymmetry is near 1, Vzz's sign and axis say little.", "The remaining notes are on the crystal's structure and ground state.", "The ground state's band edges weren't searched for again with spin–orbit coupling, so its gap with that may be too wide."]}, "run_times": {"this_property": ["r²SCAN+rVV10 single point with electric field gradients (24 atoms, 90 k-points, spin-polarised): 2.0 min on 16 vCPUs (AMD EPYC).", "r²SCAN+rVV10 single point (24 atoms, 90 k-points, spin-polarised): 3.2 min on 16 vCPUs (Intel Xeon).", "Together these used 83 vCPU-minutes."]}}